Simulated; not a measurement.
{"material": "amorphous SiO₂/largely crystalline HfO₂ with an oxide layer of 75% P and 25% Li", "family": "dipole layers between amorphous silica and largely crystalline hafnia", "design": {"dopant": "Li", "codopant": "P", "share": 75}, "added_cations_1e14_per_cm2": {"Li": 1.81, "P": 5.44}, "method": "Learned potentials made this structure. NEP89 quenched the two films, and PET-MAD relaxed them, and then, with every mass set to 25 u, melted the middle of the stack at 5000 K, held it at 3200 K for 4.5 ps, cooled it to 1400 K in 9 ps and then to 100 K, and relaxed it. r²SCAN at 500 eV (PAW, Γ point, dipole correction) then relaxed it for up to 12 steps, towards 0.12 eV/Å. Atoms tagged 0 stayed where the potentials put them, and those tagged 2 moved as one body. The undoped stacks' and crystalline oxides' values were calculated beforehand in the DFT code, with the same PAW files. A threshold shift is the vacuum step of a blank, which is the same stack with a layer of HfO₂, less this stack's. In trials with P alone, no chain of bonds joined the silica to the hafnia in 3 of 16 cells. The shift of such a cell is that of two separate faces with the oxide between them, and not of a bonded gate stack.", "check_against_measurements": "This method missed its check: for six elements, differences between mean shifts were 0.32 V off, where 0.25 was allowed and predicting no change gives 0.44. That supports a large change's direction, and not its size. The other quantities are unchecked. No measured shift was compared for Li. No measured shift was compared for P.", "limits": "There is no silicon channel, gate metal or fixed charge, and the layer was put at the interface by hand. The potentials have no explicit long-range electrostatics. PET-MAD's energies favour large dipoles more than r²SCAN's do, so it probably exaggerates differences between layers. The slab's free faces can set its gap. The melt's height is fixed by an assumed volume for each oxide, which the added thickness mostly repeats.", "note": "This is one small glass. Its step scatters from glass to glass by 0.6 to 1.2 V, depending on the layer, so only the mean of many is a prediction. A state's shares are as the DFT code divides it among the atoms, and another division would give other shares.", "zero_of_the_shifts": "The blank only adds HfO₂ to HfO₂, which should shift nothing, yet its vacuum step lies 0.26 ± 0.05 V from that of the stack with no layer, for an unknown cause. So the zero of these shifts is unsure by about that much, and those from the blank were mostly more negative than the measured ones.", "threshold_shift_of_all_cells_V": {"mean": -0.681, "standard_error": 0.123, "cells": 127, "mean_from_the_stack_with_no_layer": -0.417}, "r2SCAN": {"vacuum_step_hafnia_less_silica_eV": -0.097, "slab_gap_eV": 4.277, "highest_filled_state_shares": {"O": 0.96, "Si": 0.0, "Hf": 0.04, "P": 0.0, "Li": 0.0}, "lowest_empty_state_shares": {"O": 0.54, "Si": 0.13, "Hf": 0.33, "P": 0.01, "Li": 0.0}, "threshold_shift_V": -1.488, "largest_force_left_eV_per_angstrom": 0.093, "dopants": {"Li": {"effective_coordination_number": 3.0, "oxygen_bond_angstrom": 1.922, "share_of_its_oxygens_on_Si": 0.14, "share_of_its_oxygens_on_Hf": 0.43}, "P": {"effective_coordination_number": 3.93, "oxygen_bond_angstrom": 1.54, "share_of_its_oxygens_on_Si": 0.0, "share_of_its_oxygens_on_Hf": 0.88}}, "Si_O_Si_bridges": 48, "oxygens_on_one_Si": 0, "O_O_bonds": 0}, "structure_from_the_learned_potentials": {"cell_angstrom": [10.5, 10.5, 30.0], "elements": "O O Si O O O O Si O O O Si O O O Si O Si Si O O O O O O O Si O Si Si O O O Si O O Si O Si O Si O O O O Si O O Si O Si O O O O Si O O Si O O Si Si O O Si Si O Si Si O O O Hf O Hf O Hf Hf Hf Hf Hf O O O O O Hf O O O O O O O Hf O Hf O Hf O Hf O O Hf O Hf O Hf O O O Hf O O O O Hf O O O O O Hf O Hf Hf O O O Hf O Hf O O O O Hf O Hf O O O O O O O O O O P P O O O O O O O P P P Li P Li O O O", "tags": "011101100111100111110100110110010101000001100110000011000111101100001101111222121222221211121211222122211122121111222122121211211211111122222121111111111111111111111111", "positions_angstrom": [[8.967, 6.445, 8.42], [9.973, 10.368, 12.922], [1.365, 3.39, 12.191], [5.085, 6.748, 9.986], [9.405, 0.626, 8.306], [8.621, 6.154, 12.686], [9.195, 4.848, 10.506], [9.169, 3.607, 6.551], [5.308, 5.463, 5.592], [5.564, 3.071, 13.089], [7.909, 8.829, 12.821], [7.675, 7.372, 12.148], [3.735, 7.889, 11.895], [7.286, 8.563, 8.183], [1.901, 3.538, 7.833], [0.778, 0.346, 12.087], [8.423, 0.025, 10.816], [2.023, 4.343, 9.23], [9.621, 10.348, 9.703], [2.886, 9.484, 9.96], [4.008, 9.13, 7.672], [3.602, 4.736, 9.379], [6.119, 5.39, 8.025], [0.86, 5.498, 9.093], [4.56, 10.491, 11.671], [7.528, 1.026, 13.165], [3.455, 10.267, 8.668], [8.064, 3.519, 12.421], [3.328, 9.412, 11.522], [6.698, 5.622, 6.473], [3.082, 10.198, 5.51], [0.456, 0.314, 10.486], [2.336, 0.606, 7.844], [8.426, 10.314, 12.443], [7.866, 4.524, 6.126], [1.033, 1.86, 12.516], [9.377, 0.523, 6.679], [7.292, 7.122, 6.117], [1.704, 3.716, 6.23], [3.676, 7.601, 5.377], [1.979, 0.696, 6.249], [2.053, 9.893, 12.404], [6.137, 6.982, 12.481], [3.804, 6.419, 7.557], [4.608, 0.813, 9.191], [4.205, 3.638, 12.335], [6.427, 1.827, 10.966], [8.884, 2.026, 6.226], [8.414, 7.812, 9.094], [9.402, 3.874, 8.136], [4.685, 5.792, 8.748], [0.396, 0.261, 6.101], [1.586, 3.565, 10.584], [2.734, 3.69, 13.036], [2.661, 4.949, 5.667], [9.754, 5.168, 9.041], [0.123, 4.007, 5.868], [0.108, 4.319, 12.656], [6.912, 2.389, 12.423], [4.424, 5.214, 12.02], [7.804, 7.488, 10.548], [7.172, 8.71, 6.55], [9.131, 4.714, 12.104], [4.013, 2.573, 11.111], [8.358, 9.813, 6.18], [4.127, 9.036, 6.056], [3.829, 6.07, 5.974], [2.122, 2.226, 5.673], [4.813, 6.72, 11.582], [4.914, 1.28, 10.712], [5.762, 9.239, 5.884], [9.698, 8.777, 9.311], [4.047, 6.95, 20.782], [6.988, 1.006, 16.195], [5.174, 5.545, 16.354], [3.838, 9.362, 23.088], [0.336, 5.481, 24.568], [2.085, 1.526, 24.192], [0.488, 8.324, 19.15], [7.333, 4.118, 23.098], [5.796, 5.76, 20.534], [2.086, 6.778, 24.196], [9.076, 5.528, 22.617], [7.338, 7.926, 24.623], [9.074, 0.278, 22.605], [0.336, 7.924, 24.619], [5.05, 1.788, 19.924], [0.335, 4.115, 23.094], [9.092, 9.221, 18.933], [7.429, 6.888, 20.36], [3.496, 9.624, 20.874], [5.589, 8.248, 22.808], [3.758, 1.101, 17.604], [2.085, 5.527, 22.613], [2.076, 4.583, 18.92], [4.041, 8.407, 19.33], [7.333, 2.673, 24.621], [7.335, 9.364, 23.089], [9.082, 3.002, 22.805], [8.966, 5.602, 20.513], [9.085, 8.248, 22.804], [0.334, 9.363, 23.09], [7.33, 0.231, 24.563], [0.498, 4.411, 21.033], [1.991, 0.471, 20.571], [0.163, 1.656, 20.71], [9.081, 1.527, 24.191], [5.584, 3.001, 22.807], [9.24, 0.354, 20.211], [5.587, 5.53, 22.615], [3.92, 8.958, 17.076], [9.394, 7.66, 15.671], [0.414, 3.257, 19.356], [5.294, 2.262, 15.844], [3.837, 0.228, 24.562], [2.087, 2.998, 22.802], [0.336, 2.671, 24.614], [8.14, 8.132, 17.247], [5.583, 0.278, 22.603], [3.836, 7.923, 24.619], [7.3, 4.414, 21.04], [2.086, 8.248, 22.804], [5.602, 9.834, 19.246], [5.587, 6.777, 24.201], [10.028, 7.018, 17.85], [2.233, 10.282, 16.779], [5.584, 1.524, 24.192], [9.319, 4.35, 19.075], [3.884, 4.367, 20.819], [0.328, 0.23, 24.561], [3.845, 3.286, 19.065], [8.032, 9.929, 16.496], [2.167, 5.86, 20.496], [0.392, 0.633, 16.46], [0.35, 9.602, 20.872], [1.817, 10.006, 18.742], [7.332, 5.481, 24.579], [9.084, 6.778, 24.2], [3.832, 2.67, 24.621], [3.836, 4.115, 23.095], [2.083, 0.276, 22.609], [2.33, 2.152, 19.622], [3.836, 5.48, 24.57], [2.297, 7.398, 19.05], [5.622, 4.58, 18.664], [6.234, 8.074, 16.455], [7.379, 6.117, 17.564], [3.378, 3.39, 16.941], [0.241, 6.867, 20.489], [5.282, 6.895, 18.602], [5.016, 8.828, 15.905], [3.874, 2.044, 16.353], [4.383, 8.116, 14.758], [0.448, 3.03, 17.168], [1.079, 8.493, 16.688], [7.287, 0.717, 20.434], [8.802, 2.059, 16.119], [2.896, 1.292, 15.419], [6.65, 1.303, 18.109], [6.082, 0.77, 19.448], [10.048, 1.802, 16.969], [0.192, 7.22, 16.397], [1.733, 4.526, 16.735], [5.887, 5.784, 17.628], [5.156, 6.436, 14.764], [5.483, 10.249, 15.568], [9.627, 1.496, 18.464], [0.938, 6.045, 15.912]]}, "structure_after_r2SCAN": {"cell_angstrom": [10.5, 10.5, 30.0], "elements": "O O Si O O O O Si O O O Si O O O Si O Si Si O O O O O O O Si O Si Si O O O Si O O Si O Si O Si O O O O Si O O Si O Si O O O O Si O O Si O O Si Si O O Si Si O Si Si O O O Hf O Hf O Hf Hf Hf Hf Hf O O O O O Hf O O O O O O O Hf O Hf O Hf O Hf O O Hf O Hf O Hf O O O Hf O O O O Hf O O O O O Hf O Hf Hf O O O Hf O Hf O O O O Hf O Hf O O O O O O O O O O P P O O O O O O O P P P Li P Li O O O", "tags": "011101100111100111110100110110010101000001100110000011000111101100001101111222121222221211121211222122211122121111222122121211211211111122222121111111111111111111111111", "positions_angstrom": [[8.967, 6.445, 8.42], [9.967, 10.322, 12.891], [1.349, 3.38, 12.191], [5.069, 6.765, 9.968], [9.405, 0.626, 8.306], [8.634, 6.165, 12.672], [9.192, 4.845, 10.502], [9.169, 3.607, 6.551], [5.308, 5.463, 5.592], [5.56, 3.136, 13.027], [7.854, 8.827, 12.788], [7.67, 7.357, 12.128], [3.745, 7.905, 11.889], [7.286, 8.563, 8.183], [1.901, 3.538, 7.833], [0.771, 0.335, 12.083], [8.415, 0.025, 10.802], [2.019, 4.339, 9.234], [9.624, 10.347, 9.702], [2.888, 9.486, 9.957], [4.008, 9.13, 7.672], [3.599, 4.734, 9.363], [6.119, 5.39, 8.025], [0.86, 5.498, 9.093], [4.559, 10.501, 11.67], [7.581, 1.051, 13.178], [3.455, 10.267, 8.668], [8.071, 3.524, 12.409], [3.333, 9.424, 11.521], [6.698, 5.622, 6.473], [3.082, 10.198, 5.51], [0.458, 0.312, 10.476], [2.336, 0.606, 7.844], [8.425, 10.295, 12.423], [7.866, 4.524, 6.126], [0.992, 1.855, 12.509], [9.377, 0.523, 6.679], [7.292, 7.122, 6.117], [1.704, 3.716, 6.23], [3.676, 7.601, 5.377], [1.979, 0.696, 6.249], [2.052, 9.895, 12.396], [6.152, 6.882, 12.433], [3.804, 6.419, 7.557], [4.608, 0.813, 9.191], [4.179, 3.65, 12.297], [6.435, 1.804, 10.984], [8.884, 2.026, 6.226], [8.414, 7.812, 9.094], [9.402, 3.874, 8.136], [4.685, 5.792, 8.748], [0.396, 0.261, 6.101], [1.583, 3.554, 10.581], [2.725, 3.661, 13.02], [2.661, 4.949, 5.667], [9.754, 5.168, 9.041], [0.123, 4.007, 5.868], [0.11, 4.328, 12.647], [6.907, 2.413, 12.426], [4.34, 5.229, 11.971], [7.792, 7.488, 10.533], [7.172, 8.71, 6.55], [9.136, 4.721, 12.104], [4.017, 2.582, 11.071], [8.358, 9.813, 6.18], [4.127, 9.036, 6.056], [3.829, 6.07, 5.974], [2.122, 2.226, 5.673], [4.792, 6.72, 11.564], [4.917, 1.28, 10.712], [5.762, 9.239, 5.884], [9.698, 8.775, 9.308], [4.617, 6.818, 20.42], [7.588, 0.907, 15.757], [5.826, 5.437, 15.97], [4.396, 9.225, 22.701], [0.895, 5.344, 24.18], [2.643, 1.388, 23.804], [1.057, 8.189, 18.781], [7.892, 3.981, 22.711], [6.359, 5.609, 20.155], [2.644, 6.64, 23.809], [9.634, 5.391, 22.229], [7.896, 7.788, 24.235], [9.632, 0.14, 22.217], [0.894, 7.786, 24.231], [5.689, 1.722, 19.486], [0.894, 3.978, 22.706], [9.658, 9.098, 18.466], [7.991, 6.744, 20.0], [4.035, 9.508, 20.48], [6.147, 8.11, 22.42], [4.326, 1.095, 17.253], [2.643, 5.39, 22.225], [2.648, 4.48, 18.509], [4.642, 8.284, 18.99], [7.892, 2.536, 24.233], [7.894, 9.227, 22.701], [9.64, 2.864, 22.417], [9.518, 5.45, 20.135], [9.643, 8.11, 22.417], [0.893, 9.226, 22.702], [7.888, 0.094, 24.175], [1.072, 4.283, 20.635], [2.54, 0.358, 20.186], [0.718, 1.534, 20.301], [9.64, 1.39, 23.803], [6.142, 2.864, 22.419], [9.816, 0.23, 19.791], [6.145, 5.392, 22.227], [4.519, 8.91, 16.839], [10.043, 7.569, 15.167], [0.991, 3.144, 18.957], [5.907, 2.181, 15.506], [4.395, 0.091, 24.174], [2.646, 2.861, 22.414], [0.894, 2.534, 24.226], [8.783, 8.052, 16.76], [6.141, 0.141, 22.215], [4.394, 7.785, 24.231], [7.862, 4.267, 20.646], [2.644, 8.111, 22.417], [6.181, 9.731, 18.923], [6.146, 6.64, 23.813], [10.717, 6.973, 17.338], [2.805, 10.187, 16.384], [6.142, 1.386, 23.804], [9.89, 4.217, 18.679], [4.452, 4.24, 20.402], [0.886, 0.093, 24.174], [4.417, 3.16, 18.635], [8.648, 9.81, 15.924], [2.749, 5.728, 20.106], [0.994, 0.568, 16.016], [0.897, 9.475, 20.474], [2.32, 9.937, 18.321], [7.891, 5.344, 24.191], [9.643, 6.641, 23.813], [4.391, 2.533, 24.233], [4.394, 3.977, 22.708], [2.641, 0.138, 22.221], [2.928, 2.056, 19.294], [4.394, 5.343, 24.183], [2.873, 7.315, 18.691], [6.248, 4.457, 18.261], [6.799, 8.004, 16.128], [8.002, 6.057, 17.186], [3.959, 3.338, 16.496], [0.782, 6.732, 20.073], [5.863, 6.764, 18.23], [5.565, 8.759, 15.635], [4.469, 1.975, 15.966], [4.825, 8.07, 14.54], [1.036, 2.946, 16.764], [1.764, 8.428, 16.081], [7.884, 0.618, 20.055], [9.398, 1.98, 15.706], [3.538, 1.194, 15.016], [7.296, 1.096, 17.699], [6.692, 0.661, 19.055], [10.64, 1.719, 16.556], [0.858, 7.159, 15.878], [2.297, 4.442, 16.344], [6.514, 5.688, 17.258], [5.476, 6.345, 14.463], [6.013, 10.168, 15.256], [10.228, 1.367, 18.036], [1.598, 5.973, 15.407]]}, "run_times": ["melt and quench of 2 cells with the learned potential PET-MAD, 64 runs (168 atoms): 2,181 to 4,657 s each on 4 vCPUs (AMD EPYC, Intel Xeon).", "r²SCAN relaxation, 128 runs (168 atoms): 106 to 568 s each on 16 vCPUs (AMD EPYC, Intel Xeon).", "HSE06 single point, 4 runs (168 atoms): 390 to 736 s each on 16 vCPUs (AMD EPYC, Intel Xeon)."]}